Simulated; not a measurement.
{"formula": "SrY2Se4", "space_group": "Pnma", "property": "orbital make-up of the electronic states", "method": {"name": "r²SCAN+rVV10, with Löwdin's projections of the states", "program": "our DFT code", "known_error": "In our tests on 61 crystals, our DFT code and VASP agreed within 0.05 eV on a centre and 1 point on a share nine times in ten, but another choice of orbitals often changes a share by 10 to 60% of itself, and typically moves a centre by 0.1 eV, or by 0.3 for an early metal's d and 0.7 for a metal's p."}, "notes": ["Our DFT code projects the states on free atoms' orbitals, made orthogonal by Löwdin's method, and our own script averages over energy, so counts and shares are approximate.", "A shell's centre is the mean energy of the middle 80% of its filled states, over all its element's atoms, and its marks are the means around their 10% and 90% points. Its count includes its share of the bonds, so a formally empty shell has one too.", "Energies are from the valence-band top, and states are counted down to −17 eV. A shell may have gaps between its marks, so its centre is a mean and needn't be a level. Weight in a distant band can pull a mark far out, and the centre too.", "The shares of the highest filled and the lowest empty state are means over any states that are degenerate with them. Those within 0.3 eV can differ, since a flatter band nearby can outweigh that state.", "The rest of the states lies in shells that aren't named, such as most elements' outer s, or in no orbital, as between the atoms. Most metals' empty p shells aren't projected on, so their neighbours' counts and shares take in part of that weight.", "The empty d shell of Sr is projected on for the shares, and not for the counts.", "The d shells of Sr and Y are wide enough to take in part of the neighbours' states, so their weight in the filled states can be too high.", "These states are calculated without spin–orbit coupling, which would split Se 4p.", "The remaining notes are on the crystal's structure and ground state.", "The gap in r²SCAN+rVV10 is typically 20 to 30% too narrow, by our tests."], "values": {"filled_shells": {"Y 4d": {"electrons_per_atom": 1.8, "centre_eV": null, "lower_mark_eV": null, "upper_mark_eV": -1.1}, "Se 4p": {"electrons_per_atom": 4.9, "centre_eV": -1.95, "lower_mark_eV": -3.3, "upper_mark_eV": -0.8}}, "shares_within_0.3_eV_of_the_valence_band_top_percent": {"Se 4p": 93, "Y 4d": 4, "Sr 4d": 1, "the rest": 2}, "shares_within_0.3_eV_of_the_conduction_band_bottom_percent": {"Y 4d": 65, "Sr 4d": 22, "Se 4p": 6, "the rest": 7}, "shares_of_the_highest_filled_state_percent": {"Se 4p": 96, "Y 4d": 2, "the rest": 2}, "shares_of_the_lowest_empty_state_percent": {"Y 4d": 64, "Sr 4d": 24, "Se 4p": 4, "the rest": 8}}, "structure": {"cell": {"a": 12.524, "b": 4.127, "c": 14.901}, "sites": [["Sr", "4c", 0.2409, 0.25, 0.1648], ["Y", "4c", 0.0643, 0.25, 0.3896], ["Y", "4c", 0.0826, 0.25, 0.9017], ["Se", "4c", 0.09, 0.25, 0.5782], ["Se", "4c", 0.2939, 0.25, 0.8265], ["Se", "4c", 0.3692, 0.25, 0.5298], ["Se", "4c", 0.4747, 0.25, 0.2843]], "relaxed_in": "r²SCAN+rVV10", "starting_structure": "a calculated one from the Materials Project"}, "ground_state": {"method": "r²SCAN+rVV10", "program": "our DFT code", "energy_above_hull_meV_per_atom": 0, "magnetic_order": "none"}, "notes_on_the_results": {"notes": ["Part of Y 4d lies far down, among the s bands, which pull its lower mark down to −11.0 eV, and can pull its centre too, which comes out at −3.04 eV, so neither is given as a value."]}, "run_times": {"this_property": ["Our DFT code, r²SCAN+rVV10 single point with density of states, 2 runs (28 atoms, 54 k-points, 280-point k-mesh for the density of states): 2.4 to 2.6 min each on 16 vCPUs (AMD EPYC).", "Of these, the runs added for the analysis of the shells (methods run: r²SCAN+rVV10) used 42 vCPU-minutes.", "Of these, the runs added for the analysis of the band edges (methods run: r²SCAN+rVV10) used 38 vCPU-minutes.", "A calculation may also rest on runs that weren't added for it."]}}